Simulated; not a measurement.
{"formula": "CaNiAl4", "space_group": "Cmcm", "property": "plasma frequency and Fermi velocity", "method": {"name": "r²SCAN", "program": "The DFT code and BoltzTraP2 26.3.1", "known_error": "In our tests on 28 metals, its plasma frequencies missed the measured ones by 13% in the median and were mostly too high, most of all in the magnets Fe and FeSn, at 1.7 and 2.6 times the measured."}, "notes": ["BoltzTraP2 interpolated the bands from 452 irreducible k-points. The sums over the Fermi surface are at 300 K, without spin–orbit coupling. The plasma frequency is Drude's, unscreened. All electrons are taken to have one mean free path λ, which isn't calculated. Correlations that make electrons heavier are left out."], "values": {"plasma_frequency_eV": 5.23, "rms_fermi_velocity_1e5_m_per_s": 7.85, "resistivity_times_mean_free_path_1e-16_ohm_m2": 14.8, "lowest_plasma_frequency_eV": 3.84, "highest_plasma_frequency_eV": 6.22, "resistivity_times_mean_free_path_along_best_axis_1e-16_ohm_m2": 10.6, "resistivity_times_mean_free_path_along_worst_axis_1e-16_ohm_m2": 23.7}, "structure": {"cell": {"a": 4.058, "b": 15.555, "c": 6.628}, "sites": [["Ca", "4c", 0, 0.3793, 0.25], ["Ni", "4c", 0, 0.7256, 0.25], ["Al", "4a", 0, 0, 0], ["Al", "4c", 0, 0.5775, 0.25], ["Al", "8f", 0, 0.1902, 0.054]], "relaxed_in": "r²SCAN", "starting_structure": "a calculated one from the Open Quantum Materials Database"}, "ground_state": {"method": "r²SCAN", "program": "dft", "energy_above_hull_meV_per_atom": 25, "magnetic_order": "none"}, "notes_on_the_results": {"notes": ["The plasma frequency is 6.22 eV along a, 5.36 along c and 3.84 along b, with a root mean square of 5.23. On their own k-mesh, these sums have 0.30 states per eV and atom at the Fermi level.", "The resistivity times λ is 10.6 × 10⁻¹⁶ Ω m² along a, 14.9 along c and 23.7 along b, with a harmonic mean of 14.8.", "The remaining notes are on the crystal's structure and ground state.", "Another structure of this formula, one from Alexandria in space group Pmma, lies 21 meV per atom below the crystal."]}, "run_times": {"this_property": ["r²SCAN single point with band energies, 5 runs (12 atoms, 240 k-points): from 10 s (bands at 80 k-points) to 28 s (bands at 320 k-points) on 16 vCPUs (Intel Xeon), summing to 80 s.", "BoltzTraP2, band interpolation and Boltzmann transport, 3 runs (12 atoms, 6 bands): from 8 s (80 irreducible k-points) to 9 s (201 irreducible k-points) on 4 vCPUs (AMD EPYC), summing to 25 s.", "Together these used 23 vCPU-minutes."]}}